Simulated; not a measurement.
{"formula": "GeAs", "space_group": "C2/m", "property": "surface energy and band edges", "of": {"face": "(2 0 -1)", "termination": "As, with 2 As at 0.69 Å beneath it as cut"}, "method": {"name": "r²SCAN+rVV10 on a slab, with HSE06 for the band edges that are marked so", "program": "dft", "known_error": "In our tests on ten faces, ionisation energies were on average 0.4 eV off in HSE06 and 0.8 in r²SCAN, and up to 1.1 and 1.7 too low (MgO), and seven faces' affinities 0.3 and 0.4 eV off on average, and up to 0.9 and 1.2; the surface energy is untested."}, "notes": ["Layers, chains or molecules can stay where the learned potential left them, with forces under the limit, so the outer atoms' moves are unsure.", "The cut breaks no bond between nearest neighbours.", "The slab is bare and stoichiometric. A learned potential (PET-OMat) chose its cut and starting positions, from which r²SCAN+rVV10 relaxed it, with its middle held. A reconstruction may have been missed."], "caution": "The crystal's structure or ground state is in some doubt; see the notes after the results.", "values": {"surface_energy_J_per_m2": 0.17, "cleavage_energy_meV_per_A2": 21.3, "ionisation_energy_eV": 4.78, "electron_affinity_eV": 4.13, "ionisation_energy_hse06_eV": 4.87, "electron_affinity_hse06_eV": 3.93, "gap_at_face_eV": 0.65, "tensile_surface_stress_averaged_over_directions_N_per_m": 0.5, "outer_atoms_move_out_from_slab_middle_A": {"As": -0.01}}, "structure": {"cell": {"a": 15.964, "b": 3.783, "c": 9.617, "beta": 102.86}, "sites": [["Ge", "4i", 0.0678, 0, 0.0901], ["Ge", "4i", 0.2576, 0, 0.7117], ["Ge", "4i", 0.3713, 0, 0.578], ["As", "4i", 0.034, 0, 0.3301], ["As", "4i", 0.3426, 0, 0.3171], ["As", "4i", 0.3433, 0, 0.9561]], "relaxed_in": "r²SCAN+rVV10", "starting_structure": "a calculated one from the Materials Project", "slab": {"atoms": 36, "thickness_A": 20.3, "surface_cell": {"a": 3.78, "b": 11.21, "gamma": 80.3}}}, "ground_state": {"method": "r²SCAN+rVV10", "program": "dft", "energy_above_hull_meV_per_atom": 0, "magnetic_order": "none"}, "notes_on_the_results": {"notes": ["The remaining notes are on the crystal's structure and ground state.", "At its size, the gap in r²SCAN+rVV10 is typically 20 to 40% too narrow, by our tests, and can be under half the real one."]}, "run_times": {"this_property": ["The learned potential PET-OMat, first guess at the structure, which DFT may not use (12 atoms): 12 s on 4 vCPUs (AMD EPYC).", "The learned potential PET-OMat, screening and relaxations of candidate slabs (at most 128 atoms, 14 faces): 5.1 min on 16 vCPUs (AMD EPYC).", "r²SCAN+rVV10 relaxation in a fixed cell, 2 runs (12 k-points, cell with vacuum, 4 steps): 19 s (24 atoms) and 31 s (36 atoms) on 16 vCPUs (AMD EPYC).", "r²SCAN+rVV10 single point, 3 runs: from 9 s (12 atoms, 120 k-points) to 32 s (36 atoms, 24 k-points, cell with vacuum) on 16 vCPUs (AMD EPYC), summing to 61 s.", "r²SCAN+rVV10 single point (24 atoms, 10 k-points, cell with vacuum): 36 s on 4 vCPUs (AMD EPYC).", "r²SCAN+rVV10 single point with band energies (36 atoms, 24 k-points, bands at 24 k-points, cell with vacuum): 52 s on 16 vCPUs (AMD EPYC).", "r²SCAN+rVV10 single point with band energies, 2 runs (12 atoms, bands at 1 k-point): 11 s (60 k-points) and 13 s (81 k-points) on 4 vCPUs (AMD EPYC).", "HSE06 single point with band energies (12 atoms, 60 k-points, bands at 6 k-points): 44 s on 16 vCPUs (AMD EPYC).", "HSE06 single point (24 atoms, 10 k-points, cell with vacuum): 64 s on 16 vCPUs (AMD EPYC).", "Together these used 2.7 vCPU-hours."]}}